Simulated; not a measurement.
{"formula": "AgPtO2", "space_group": "C2/m", "property": "effective masses", "method": {"name": "r²SCAN without spin–orbit coupling or phonons, as the bare bands' conductivity masses, averaged over each edge's carriers at 300 K", "program": "The DFT code and BoltzTraP2 26.3.1"}, "notes": ["A carrier's mass is the harmonic mean over directions.", "The distance to the next band is the least at one k-point, among the states within 0.1 eV of the edge.", "Spin–orbit coupling on its heavy atoms can change the masses markedly.", "Coordinates of k are in the reciprocal axes of the conventional cell.", "The remaining notes are on the crystal's structure and ground state.", "r²SCAN puts Cu's and Ag's filled d levels too high, so such a compound's gap is typically 0.8 to 1.5 eV too narrow, and can close."], "caution": "Some of these results are doubtful; see the notes after them.", "structure": {"cell": {"a": 10.624, "b": 3.081, "c": 6.453, "beta": 94.83}, "sites": [["Ag", "4i", 0.1387, 0, 0.449], ["Pt", "4i", 0.3842, 0, 0.0557], ["O", "4i", 0.069, 0, 0.7526], ["O", "4i", 0.1833, 0, 0.1291]], "relaxed_in": "r²SCAN", "starting_structure": "a calculated one from the Alexandria database"}, "values": {"electron_mass_mₑ": 0.58, "electron_masses_by_direction_mₑ": {"along [10−1]": 0.4, "along b": 0.63, "at 27° from [101]": 0.9}, "electron_density_of_states_mass_mₑ": 0.96, "effective_density_of_conduction_states_at_300_K_per_cm3": 2.4e+19, "conduction_bottom_at": "near k = (0, 0.33, 0.5)", "distance_to_the_next_conduction_band_eV": 0.94, "hole_mass_mₑ": 0.72, "hole_masses_by_direction_mₑ": {"at 2° from a": 0.49, "along b": 0.73, "at 2° from the normal to the ab plane": 1.4}, "hole_density_of_states_mass_mₑ": 1.2, "effective_density_of_valence_states_at_300_K_per_cm3": 3.4e+19, "valence_top_at": "zone-boundary point k = (0.5, 0.5, −0.5)", "distance_to_the_next_valence_band_eV": 0.77}, "ground_state": {"method": "r²SCAN", "program": "dft", "energy_above_hull_meV_per_atom": 51, "magnetic_order": "none"}, "notes_on_the_results": {"notes": ["The gap of these bands, 0.28 eV, is well under HSE06's with spin–orbit coupling, 1.24, so their edges may be other states than the real ones, or have other shapes.", "The remaining notes are on the crystal's structure and ground state.", "Another structure of this formula, one from the Materials Project in space group P2/m, lies 28 meV per atom below the crystal."], "on_the_method": {"known_error": "These bands' gap is far from HSE06's, which our tests don't cover, and a light band's mass can then be off by a factor of two or more."}}, "run_times": {"this_property": ["r²SCAN single point with band energies, 2 runs (8 atoms, 200 k-points): 8 s (bands at 1 k-point) and 14 s (bands at 148 k-points) on 4 vCPUs (AMD EPYC).", "r²SCAN single point with band energies, 4 runs (8 atoms, 200 k-points): from 8 s (bands at 295 k-points) to 9 s (bands at 320 k-points) on 16 vCPUs (AMD EPYC), summing to 33 s.", "BoltzTraP2, band interpolation and Boltzmann transport (8 atoms, 2 bands, 667 irreducible k-points): 12 s on 4 vCPUs (AMD EPYC).", "Together these used 11 vCPU-minutes."]}}